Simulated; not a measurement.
{"formula": "TiGeO4", "space_group": "P2_1/c", "property": "band gap under pressure", "method": {"name": "r²SCAN, from cells of slightly less and more volume with the shape and atoms relaxed, at 0 K", "program": "dft", "known_error": "In our tests of r²SCAN on nine mostly stiff crystals without moments, the gap's dE/d ln V was on average 1.0 eV from the measured one and its dE/dP 7 meV per GPa, though a soft crystal's error per GPa can be many times that."}, "notes": ["The remaining notes are on the crystal's structure and ground state.", "The gap in r²SCAN is typically 20 to 30% too narrow, by our tests."], "values": {"gap_slope_with_pressure_meV_per_GPa": 5.7, "gap_slope_with_log_volume_eV": -1.38, "least_direct_gap_slope_with_log_volume_eV": -1.38, "hydrostatic_bulk_modulus_GPa": 240}, "structure": {"cell": {"a": 5.373, "b": 4.492, "c": 5.347, "beta": 113.47}, "sites": [["Ti", "2a", 0, 0, 0], ["Ge", "2d", 0.5, 0, 0.5], ["O", "4e", 0.1603, 0.1864, 0.3554], ["O", "4e", 0.3534, 0.7023, 0.6571]], "relaxed_in": "r²SCAN", "starting_structure": "a calculated one from the Alexandria database"}, "ground_state": {"method": "r²SCAN", "program": "dft", "energy_above_hull_meV_per_atom": 46, "band_gap_eV": 1.95, "magnetic_order": "none"}, "notes_on_the_results": {"notes": ["With 2% less and more volume (steps of 0.02 in ln V), and the shape and atoms relaxed, the pressure changes by +5.05 and −4.54 GPa, which is a bulk modulus of 240 GPa. Each 1% of volume changes a by 0.34%, b by 0.39% and c by 0.37%, and the angles too.", "The r²SCAN gap changes by +30 meV when squeezed and by −25 meV when stretched, so dE/d ln V is −1.38 eV and dE/dP is 5.7 meV per GPa.", "The gap stays direct, so the least direct gap has nearly the same slope."]}, "run_times": {"this_property": ["r²SCAN relaxation in a fixed cell, 7 runs (12 atoms, 350 k-points): from 9 s (1 step) to 16 s (4 steps) on 16 vCPUs (AMD EPYC), summing to 90 s.", "r²SCAN single point with band energies, 3 runs (12 atoms, 72 k-points): from 12 s (bands at 76 k-points) to 12 s (bands at 75 k-points) on 4 vCPUs (AMD EPYC), summing to 36 s.", "Together these used 26 vCPU-minutes."]}}